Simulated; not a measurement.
{"formula": "Ba2Cu3ScO6", "space_group": "P4/mmm", "property": "magnetic ground state among collinear orders", "method": {"name": "r²SCAN", "program": "dft", "known_error": "On insulators without a U in our tests, it told rightly whether a magnet has a net moment or is an antiferromagnet in 124 of 135, missed measured ordered moments by 0.4 μB on average, and gave an order to 9 of 22 that really have none. Its competing phases and elements may have used any of our builds. Put on one zero, their energies agreed within 0.13 meV per atom in nine of ten, but about one magnetic run in fifty ended in another state."}, "notes": ["The moments are spins alone, and a site's is that within a sphere whose radius is about 0.4 of its atom's shortest bond.", "A label such as Cu2 counts that element's sites, in the structure's order.", "r²SCAN binds monovalent Cu in oxides too weakly against divalent Cu and the metal, by about 0.1 eV for each Cu atom in our test against measurement. So it makes Cu₂O unstable against CuO and Cu, though the real one is stable."], "caution": "Some of these results are doubtful; see the notes after them.", "values": {"magnetic_order": "antiferromagnetic", "kind_of_order_is_decided_in_this_method": true, "net_moment_μB_per_formula_unit": 0.0, "site_moments_μB": {"Cu2": [0.49, -0.49]}, "list_of_orders": [{"order": "the ground state's order (spins opposed in all of the Cu2–Cu2 pairs at 2.94 Å, all at 3.78 Å and all at 8.98 Å)", "energy_meV_per_magnetic_atom": -63}, {"order": "spins opposed in all of the Cu2–Cu2 pairs at 2.94 Å, all at 3.78 Å and none at 8.98 Å", "energy_meV_per_magnetic_atom": -63}, {"order": "spins opposed in none of the Cu2–Cu2 pairs at 2.94 Å, all at 3.78 Å and all at 8.98 Å", "energy_meV_per_magnetic_atom": -52}, {"order": "spins opposed in none of the Cu2–Cu2 pairs at 2.94 Å, all at 3.78 Å and none at 8.98 Å", "energy_meV_per_magnetic_atom": -52}, {"order": "no moments", "energy_meV_per_magnetic_atom": 0}]}, "structure": {"cell": {"a": 3.785, "c": 11.888}, "sites": [["Ba", "2g", 0, 0, 0.1979], ["Cu", "1c", 0.5, 0.5, 0], ["Cu", "2h", 0.5, 0.5, 0.3758], ["Sc", "1b", 0, 0, 0.5], ["O", "2h", 0.5, 0.5, 0.1513], ["O", "4i", 0, 0.5, 0.3886]], "relaxed_in": "r²SCAN", "starting_structure": "a calculated one from the Alexandria database"}, "ground_state": {"method": "r²SCAN", "program": "dft", "energy_above_hull_meV_per_atom": 58}, "notes_on_the_results": {"notes": ["By their coarse meshes of k-points, the list's energies can be several meV off.", "Spins are opposed in all of the Cu2–Cu2 pairs at 2.95 Å and in all at 3.79 Å. The spins form (112) layers 1.2 Å apart, two up and two down. The pairs that O bridges at over 140° are Cu–O–Cu at 3.79 Å (171°), all opposed.", "This is the lowest state found from 13 collinear starts. The list's distances and energies, per magnetic atom, are from rougher runs with fewer k-points, on the structure relaxed from parallel spins. With the two compared states relaxed and with the full k-points, this state lies 63 meV per magnetic atom below the state without moments. In the list, the states at −52 and 0 are metals. The atoms that count as magnetic here are 2/3 of the Cu.", "Without a U, the gap in r²SCAN of a compound with moments on an open d shell can be several times too narrow."]}}